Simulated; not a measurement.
{"formula": "BaGeSe3", "space_group": "C2/m", "property": "band gap", "method": {"name": "HSE06, without phonons or spin–orbit coupling, but for the values that name the coupling", "program": "dft", "known_error": "In our tests on 150 semiconductors to which it gave 1 to 4 eV, HSE06 missed the measured gap by 0.3 eV on average, and was up to about 1 eV too narrow in ionic ones."}, "values": {"band_gap_eV": 2.15, "gap_type": "direct", "valence_top_at": "Γ", "conduction_bottom_at": "Γ", "least_direct_gap_eV": 2.15, "band_gap_with_spin_orbit_eV": 2.1}, "structure": {"cell": {"a": 11.574, "b": 9.648, "c": 5.242, "beta": 92.15}, "sites": [["Ba", "4i", 0.1864, 0, 0.7568], ["Ge", "4g", 0, 0.3323, 0], ["Se", "4i", 0.391, 0, 0.2316], ["Se", "8j", 0.1299, 0.2063, 0.2481]], "relaxed_in": "r²SCAN+rVV10", "starting_structure": "a calculated one from the Alexandria database"}, "ground_state": {"method": "r²SCAN+rVV10", "program": "dft", "energy_above_hull_meV_per_atom": 46, "band_gap_eV": 1.6, "magnetic_order": "none"}, "notes_on_the_results": {"notes": ["The gap with spin–orbit coupling is HSE06's, less the 0.05 eV that the coupling takes from the gap in r²SCAN on this structure.", "The remaining notes are on the crystal's structure and ground state.", "The crystal lies 46 meV per atom above another structure of this formula, one built by analogy with a form of BaGeS₃, in space group P2_1/c."]}, "run_times": {"this_property": ["HSE06 single point with band energies (10 atoms, 36 k-points, bands at 4 k-points): 38 s on 16 vCPUs (Intel Xeon).", "r²SCAN single point, 2 runs (10 atoms): 6 s (30 k-points) and 12 s (128 k-points) on 4 vCPUs (AMD EPYC).", "r²SCAN single point with band energies (10 atoms, 30 k-points, bands at 90 k-points): 8 s on 16 vCPUs (AMD EPYC).", "r²SCAN single point with band energies (10 atoms, 30 k-points, bands at 5 k-points): 5 s on 4 vCPUs (AMD EPYC).", "r²SCAN+SOC single point with band energies (10 atoms, 30 k-points, with a search for the band edges over many further k-points): 17 s on 16 vCPUs (Intel Xeon).", "Together these used 18 vCPU-minutes.", "Of these, the runs added for a study of the band edges with spin–orbit coupling (methods run: r²SCAN, r²SCAN+SOC) used 8.2 vCPU-minutes.", "A calculation may also rest on runs that weren't added for it."]}}